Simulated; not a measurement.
{"formula": "Na2CdPuSe4", "space_group": "P2/m", "property": "orbital make-up of the electronic states", "method": {"name": "r²SCAN+rVV10, with Löwdin's projections of the states", "program": "our DFT code", "known_error": "In our tests on 61 crystals, our DFT code and VASP agreed within 0.05 eV on a centre and 1 point on a share nine times in ten, but another choice of orbitals often changes a share by 10 to 60% of itself, and typically moves a centre by 0.1 eV, or by 0.3 for an early metal's d and 0.7 for a metal's p."}, "notes": ["Our DFT code projects the states on free atoms' orbitals, made orthogonal by Löwdin's method, and our own script averages over energy, so counts and shares are approximate.", "A shell's centre is the mean energy of the middle 80% of its filled states, over all its element's atoms, and its marks are the means around their 10% and 90% points. Its count includes its share of the bonds, so a formally empty shell has one too.", "In our tests against measurement (in arXiv:1505.05245 and arXiv:2007.11150), r²SCAN put the d states of Zn and Cd 1.6 to 3.2 eV too high.", "In reality the 5f states of Pu are much changed by spin–orbit coupling and by correlation, which are left out, so their figures are only a rough guide.", "The shares of the highest filled and the lowest empty state are means over any states that are degenerate with them. Those within 0.3 eV can differ, since a flatter band nearby can outweigh that state.", "The rest of the states lies in shells that aren't named, such as most elements' outer s, or in no orbital, as between the atoms. Most metals' empty p shells aren't projected on, so their neighbours' counts and shares take in part of that weight.", "The d shell of Pu is wide enough to take in part of the neighbours' states, so its weight in the filled states can be too high.", "These states are calculated without spin–orbit coupling, which would split Se 4p.", "The remaining notes are on the crystal's structure and ground state.", "A partly filled 5f shell has several states in r²SCAN, and a calculation can end in one that is up to 0.1 eV per atom above the lowest, with another gap and another ranking of the magnetic orders.", "r²SCAN puts the filled 5f levels of plutonium too high and the empty ones too low, so the real gap may be much wider than r²SCAN's.", "r²SCAN+rVV10 can choose the wrong magnetic order, or give one to a crystal that really has none."], "caution": "The crystal's structure or ground state is in some doubt; see the notes after the results.", "values": {"filled_shells": {"Cd 4d": {"electrons_per_atom": 10.0, "centre_eV": -7.83, "lower_mark_eV": -7.9, "upper_mark_eV": -7.7}, "Pu 6d": {"electrons_per_atom": 2.4, "centre_eV": null, "lower_mark_eV": null, "upper_mark_eV": -1.3}, "Pu 5f": {"electrons_per_atom": 5.1, "centre_eV": -1.35, "lower_mark_eV": -2.1, "upper_mark_eV": -0.4}, "Se 4p": {"electrons_per_atom": 4.8, "centre_eV": -1.77, "lower_mark_eV": -3.3, "upper_mark_eV": -0.4}}, "shares_within_0.3_eV_of_the_valence_band_top_percent": {"Se 4p": 79, "Pu 5f": 16, "Cd 4d": 2, "Pu 6d": 2, "the rest": 2}, "shares_within_0.3_eV_of_the_conduction_band_bottom_percent": {"Pu 5f": 76, "Se 4p": 21, "Pu 6d": 1, "the rest": 3}, "shares_of_the_highest_filled_state_percent": {"Se 4p": 86, "Pu 5f": 11, "Cd 4d": 2, "the rest": 1}, "shares_of_the_lowest_empty_state_percent": {"Pu 5f": 82, "Se 4p": 14, "the rest": 3}}, "structure": {"cell": {"a": 6.961, "b": 4.124, "c": 7.3, "beta": 109.34}, "sites": [["Na", "1a", 0, 0, 0], ["Na", "1e", 0.5, 0.5, 0], ["Cd", "1f", 0, 0.5, 0.5], ["Pu", "1g", 0.5, 0, 0.5], ["Se", "2m", 0.2447, 0, 0.7276], ["Se", "2n", 0.2608, 0.5, 0.2639]], "relaxed_in": "r²SCAN+rVV10", "starting_structure": "a calculated one from the Alexandria database"}, "ground_state": {"method": "r²SCAN+rVV10", "program": "our DFT code", "energy_above_hull_meV_per_atom": 27, "magnetic_order": "antiferromagnetic"}, "notes_on_the_results": {"notes": ["Part of Pu 6d lies far down, among the s bands, which pull its lower mark down to −12.1 eV, and can pull its centre too, which comes out at −4.24 eV, so neither is given as a value.", "Energies are from the valence-band top, and states are counted down to −12 eV, or −17 for Cd 4d, Pu 6d and Se 4p. A shell may have gaps between its marks, so its centre is a mean and needn't be a level. Weight in a distant band can pull a mark far out, and the centre too.", "The remaining notes are on the crystal's structure and ground state.", "The ground state's moments on plutonium are the spins alone, without the orbital moments that spin–orbit coupling brings. The real moments on plutonium, and their order, may be quite different, or they may vanish."]}, "run_times": {"this_property": ["Our DFT code, r²SCAN+rVV10 single point with density of states (16 atoms, 5×5×5 k-mesh, 576-point k-mesh for the density of states, spin-polarised): 2.3 min on 16 vCPUs (Intel Xeon)."]}}